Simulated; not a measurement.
{"formula": "Ca2TaVO6", "space_group": "P2_1/c", "property": "altermagnetism and spin splitting", "method": {"name": "r²SCAN+U (U = 1 eV on V)", "program": "dft", "known_error": "Its classing of a given order agreed with a second analysis for all 137 antiferromagnets in our tests, so it is as sure as the calculated order and structure."}, "notes": ["These values belong to the calculated collinear order, which may well not be the real one, and another order would have others.", "The values leave out spin–orbit coupling.", "The remaining notes are on the crystal's structure and ground state.", "In our tests on oxides, the gap in r²SCAN with a U missed measured ones by 0.5 eV on average, and was about as often too wide as too narrow.", "r²SCAN+U can choose the wrong magnetic order, or give one to a crystal that really has none."], "values": {"is_altermagnet": false, "largest_spin_moment_within_a_sphere_μB": 1.5, "best_other_order_less_best_altermagnet_meV_per_magnetic_atom": -6.0}, "structure": {"cell": {"a": 5.443, "b": 5.566, "c": 9.422, "beta": 125.26}, "sites": [["Ca", "4e", 0.2629, 0.0476, 0.7509], ["Ta", "2a", 0, 0, 0], ["V", "2d", 0.5, 0, 0.5], ["O", "4e", 0.1625, 0.0257, 0.25], ["O", "4e", 0.2476, 0.7129, 0.0484], ["O", "4e", 0.3382, 0.2066, 0.0443]], "relaxed_in": "r²SCAN+U (U = 1 eV on V)", "starting_structure": "a calculated one from the Alexandria database"}, "ground_state": {"method": "r²SCAN+U", "program": "dft", "energy_above_hull_meV_per_atom": 0, "magnetic_order": "antiferromagnetic"}, "notes_on_the_results": {"notes": ["In the calculated order, spins are opposed in all of the V–V pairs at 5.44 Å and in half at 5.47 Å. The real crystal's pattern can be another.", "It isn't an altermagnet, since a translation takes one spin's atoms to the other's, which makes the two spins' bands the same at every k-point. Of the orders that were searched, the best altermagnet lies 6 meV per V higher. That compares the best order of each sort on the structure and k-points of the search's rougher runs, and so leaves out what each gains by relaxing. The two oppose about the same shares of the near pairs of spins, so a list of orders by those shares may show them as one."]}}